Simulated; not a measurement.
{"formula": "ScTaCoRu", "space_group": "F-43m", "property": "plasma frequency and Fermi velocity", "method": {"name": "r²SCAN", "program": "The DFT code and BoltzTraP2 26.3.1", "known_error": "In our tests on 28 metals, its plasma frequencies missed the measured ones by 13% in the median and were mostly too high, most of all in the magnets Fe and FeSn, at 1.7 and 2.6 times the measured."}, "notes": ["BoltzTraP2 interpolated the bands from 120 irreducible k-points. The sums over the Fermi surface are at 300 K, without spin–orbit coupling. The plasma frequency is Drude's, unscreened. All electrons are taken to have one mean free path λ, which isn't calculated. Correlations that make electrons heavier are left out.", "These are the figures of the magnetic order that is given, and can change much with that order.", "The remaining notes are on the crystal's structure and ground state.", "r²SCAN puts the magnetic metals Cr, Fe and Co too low in energy beside many of their compounds, so one that has been made can seem unstable, most of all where that element is among its competing phases.", "r²SCAN can give a metal moments that are too large, or that the real one lacks, and can choose the wrong order."], "values": {"plasma_frequency_eV": 3.28, "rms_fermi_velocity_1e5_m_per_s": 4.49, "resistivity_times_mean_free_path_1e-16_ohm_m2": 21.5, "spin_polarisation_of_current_percent": 70}, "structure": {"cell": {"a": 6.275}, "sites": [["Sc", "4a", 0, 0, 0], ["Ta", "4b", 0.5, 0.5, 0.5], ["Co", "4c", 0.25, 0.25, 0.25], ["Ru", "4d", 0.75, 0.75, 0.75]], "relaxed_in": "r²SCAN", "starting_structure": "a calculated one from the Alexandria database"}, "ground_state": {"method": "r²SCAN", "program": "dft", "energy_above_hull_meV_per_atom": 55, "magnetic_order": "ferromagnetic"}, "notes_on_the_results": {"notes": ["The mean plasma frequency is 3.03 eV for the majority spin and 1.27 eV for the minority spin, which add in squares. In these sums the two spins have 0.29 and 0.03 states per eV and atom, with root-mean-square velocities of 4.34 and 5.90 × 10⁵ m/s. With one relaxation time, the current's spin polarisation is 70%, in favour of the majority spin."]}, "run_times": {"this_property": ["r²SCAN single point with band energies, 2 runs (4 atoms, 3,456 k-points, spin-polarised): 25 s (bands at 56 k-points) and 29 s (bands at 120 k-points) on 4 vCPUs (Intel Xeon).", "r²SCAN single point with band energies (4 atoms, 3,456 k-points, bands at 320 k-points, spin-polarised): 22 s on 16 vCPUs (Intel Xeon).", "BoltzTraP2, band interpolation and Boltzmann transport, 2 runs (4 atoms, 6 bands): 9 s (120 irreducible k-points) and 10 s (56 irreducible k-points) on 4 vCPUs (AMD EPYC).", "Together these used 11 vCPU-minutes."]}}